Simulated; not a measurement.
{"formula": "CaInGa", "space_group": "C2/m", "property": "orbital make-up of the electronic states", "method": {"name": "r²SCAN, with Löwdin's projections of the states", "program": "our DFT code", "known_error": "In our tests on 61 crystals, our DFT code and VASP agreed within 0.05 eV on a centre and 1 point on a share nine times in ten, but another choice of orbitals often changes a share by 10 to 60% of itself, and typically moves a centre by 0.1 eV, or by 0.3 for an early metal's d and 0.7 for a metal's p."}, "notes": ["Our DFT code projects the states on free atoms' orbitals, made orthogonal by Löwdin's method, and our own script averages over energy, so counts and shares are approximate.", "A shell's centre is the mean energy of the middle 80% of its filled states, over all its element's atoms, and its marks are the means around their 10% and 90% points. Its count includes its share of the bonds, so a formally empty shell has one too.", "Energies are from the Fermi level, and states are counted down to −17 eV. A shell may have gaps between its marks, so its centre is a mean and needn't be a level. Weight in a distant band can pull a mark far out, and the centre too.", "Densities of states are of both spins, and are converged to about 5%, except beside narrow peaks and in dips. Those at the Fermi level are averaged over about 0.1 eV, so beside a steep edge they take in its tail.", "The rest of the states lies in shells that aren't named, such as most elements' outer s, or in no orbital, as between the atoms. Most metals' empty p shells aren't projected on, so their neighbours' counts and shares take in part of that weight.", "The empty d shell of Ca is projected on for the shares, and not for the counts.", "The d shell of Ca is wide enough to take in part of the neighbours' states, so its weight at the Fermi level can be too high.", "These states are calculated without spin–orbit coupling, which would split In 5p."], "values": {"filled_shells": {"In 5s": {"electrons_per_atom": 1.2, "centre_eV": -5.95, "lower_mark_eV": -8.9, "upper_mark_eV": -2.1}, "In 5p": {"electrons_per_atom": 2.4, "centre_eV": -2.98, "lower_mark_eV": -7.3, "upper_mark_eV": -0.7}, "Ga 4s": {"electrons_per_atom": 1.2, "centre_eV": -6.64, "lower_mark_eV": -9.0, "upper_mark_eV": -2.6}, "Ga 4p": {"electrons_per_atom": 2.7, "centre_eV": -2.76, "lower_mark_eV": -6.8, "upper_mark_eV": -0.7}}, "states_at_the_fermi_level_per_eV_per_atom": 0.37, "mean_states_per_eV_per_atom_in_ranges_from_the_fermi_level": {"−1.5 to 0 eV": 0.37, "−0.3 to 0 eV": 0.34, "0 to 0.3 eV": 0.4, "0 to 1.5 eV": 0.47}, "shares_at_the_fermi_level_percent": {"Ca 3d": 34, "In 5p": 23, "Ga 4p": 23, "In 5s": 7, "Ga 4s": 7, "the rest": 7}, "states_at_the_fermi_level_per_eV_per_atom_of_its_element": {"Ca 3d": 0.38, "In 5s": 0.081, "In 5p": 0.25, "Ga 4s": 0.072, "Ga 4p": 0.25}}, "structure": {"cell": {"a": 11.025, "b": 4.58, "c": 7.524, "beta": 130.44}, "sites": [["Ca", "4i", 0.0578, 0, 0.3134], ["In", "4i", 0.3307, 0, 0.9072], ["Ga", "4i", 0.3511, 0, 0.3116]], "relaxed_in": "r²SCAN", "starting_structure": "a calculated one from the Alexandria database"}, "ground_state": {"method": "r²SCAN", "program": "our DFT code", "energy_above_hull_meV_per_atom": 58, "magnetic_order": "none"}, "notes_on_the_results": {"notes": ["Within 1.5 eV of the Fermi level the density of states, per eV and atom and averaged over about 0.1 eV, is highest (0.55) at +0.65 eV. Within 1.5 eV of the Fermi level it is lowest (0.30) at −0.45 eV."]}, "run_times": {"this_property": ["Our DFT code, r²SCAN single point with density of states, 2 runs (6 atoms, 9×9×9 k-mesh, 16×16×16 k-mesh for the density of states): 26 to 72 s each on 16 vCPUs.", "Of these, the runs added for the analysis of the shells (methods run: r²SCAN) used 19 vCPU-minutes.", "Of these, the runs added for the analysis of the Fermi level (methods run: r²SCAN) used 6.9 vCPU-minutes.", "A calculation may also rest on runs that weren't added for it."]}}